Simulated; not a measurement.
{"property": "capture of carriers at a defect's level", "host": "wurtzite AlN", "formula": "AlN", "space_group": "P6_3mc", "defect": "B on a site of Al next to Mg on a site of Al", "symbol": "B_Al–Mg_Al", "level": "(0/-1)", "series": ["Capture at the levels of B_Al–Mg_Al in wurtzite AlN", "Capture at the (0/-1) level of B_Al in wurtzite AlN, alone and with a neighbouring defect", "Capture at the (0/-1) level of Mg_Al in wurtzite AlN, alone and with a neighbouring defect"], "method": "Every value is calculated by DFT, and not measured, in our plane-wave PAW DFT code. Each is under its method's name: the screened hybrid HSE06; DD-r²SCAN, which is r²SCAN with a share of 1/ε∞ = 0.236 of unscreened exact exchange; the middle-range hybrid HISS; or plain r²SCAN, whose gap is too narrow. The cell has 160 sites, on r²SCAN's lattice, with one mean-value k-point and smooth cutoffs centred on 480 eV (HSE06 and HISS) and 510 eV (DD-r²SCAN and r²SCAN). Each charge's start came from a search of many sites, shapes and spins in r²SCAN and HSE06, on an earlier build. HSE06 relaxed those starts. To find two states that a downhill path joins, one charge's structure is then given the other charge and relaxed. Each method relaxed both states at those spins, and followed each along the line through the minima, with closed shells kept unpolarised. Lower electronic states were searched for at both minima's structures, and not at the other points. The points take a looser SCF tolerance than the default, which moved a test's energy by under 0.2 meV. Where the carrier leaves its orbital on the defect, the difference of the two curves is extended as a straight line. Levels have Kumagai and Oba's correction (Phys. Rev. B 89, 195205), and count from that method's own band edges. The ions beyond the cell are added, as a second vibration that a point charge displaces, to the relaxation energies, Huang–Rhys factors, light, barriers and cross-sections. Cross-sections follow Alkauskas, Yan and Van de Walle (Phys. Rev. B 90, 075202), on each method's anharmonic curves. All take HSE06's electron–phonon coupling with the bands within 26 meV of the edge, uncorrected for the cell's charge, and a point charge's Sommerfeld factor at HSE06's harmonic mean mass. That analysis is by our own code. There is no spin–orbit coupling, dispersion term, vibrational entropy or narrowing of the gap by vibrations.", "lab_check": {"result": "This kind missed most of the marks that were set before it was compared with measurements. Only its levels passed. The figures are HSE06's, mostly for Si, Ge and GaN, and no gate oxide or silicon nitride was checked.", "levels": "Passed in HSE06 and DD-r²SCAN, and missed in the other two. 55 of 57 were found, and missed by 0.13 eV on average (10% of the gap), and by up to 0.67. DD-r²SCAN's missed by 0.13, HISS's by 0.18 and r²SCAN's by 0.28. Differences within a host missed by 0.14 eV, which is 90% of their mean size, though those over 0.2 eV had the right sign in 93% of pairs. The only three in oxides (Ga₂O₃ and ZnO) were all about 0.4 eV too shallow (34 to 71% of their depth). HSE06's gaps of GaN and AlN are 8% too narrow, and the other hybrids' 5 to 16% too wide. Oxides' gaps may be further off.", "relaxation_energies": "Missed. 20 were too large by 0.17 eV on average (53% of the measured mean), as an offset and not a factor, and the other hybrids' were larger still. In GaN about 0.07 eV of that comes from how the measured ones are defined. Changes within a host were good to 28%, and those over 0.1 eV had the right sign in 96% of pairs. Ten phonon energies were 37% too low, largely as they leave out the ions beyond the cell.", "light": "Missed. All 16 energies were too low, by 0.45 eV on average (17%; DD-r²SCAN's missed by 12% and HISS's by 11%) and by up to 1.3 in ZnO, though changes over 0.2 eV within a host all had the right sign. Ten widths in GaN were within 11% on average, but their order was unreliable.", "cross_sections": "Missed badly. 30 of 44 got a value. The 16 that release under three times their relaxation energy were off by a median factor of 10, and by up to 10⁵. The other 14 were off by a median factor of about 6,000, and by up to 10¹⁰ or more, nearly all too low, as were all 7 at attractive centres.", "barriers": "Missed. The cross-sections' own had a value for only 11, which missed by 0.02 eV on average, or as much as their size. Of the 16 classical barriers on the curves, 8 were under 0.1 eV, and the rest were 0.12 to 2.3 eV. So a high barrier or a small cross-section here doesn't show that the real capture is slow."}, "known_error": "A random sample, of 69 levels of 25 defects, was repeated in HSE06 in a cell about twice as large, at one k-point. In gaps over 2 eV the levels moved by 0.3% of the gap on average, the relaxation energies by 1.5% of their mean and the barriers by 5% of theirs. In narrower gaps those were 1.3%, 7% and 27%, the last mostly in a few cases. Cross-sections typically moved under twofold, but at worst by over 10⁵ (in Ge). By the later, fuller set of those repeats, about one in nine distances between the minima, and one in seven Huang–Rhys factors, moved by 10% or more. Searching 26 crossings in all coordinates changed their barriers by about 20% of their mean, and lowered 5 by over 0.1 eV. In a small cell, VASP's HSE06 repeated 172 sums of the two relaxation energies to 0.3% of their mean in the wider gaps, and to 0.5% in the narrower. In one more it ended in another electronic state, and was 55% higher. A barrier that rests on an extended curve is rough. Searching 61 defects again, with three times the random moves, found a lower state at 7 of their 183 stable charges (4%).", "definitions": "Q is the mass-weighted distance along the straight line from the higher charge's minimum (x = 0) to the lower's (x = 1). A charge's relaxation energy is its energy at the other's structure above its own minimum. Its phonon energy is from the cell's curvature along Q about that minimum, and its Huang–Rhys factor counts the phonons in its relaxation. A barrier on the curves is the least classical energy at which the two states meet, with the carrier at its band's edge. Tunnelling or a crossing off the line can make a real activation energy far lower, and a repulsive centre's field adds to it. Marcus's is (released − λ)²/4λ, for the mean relaxation energy λ, where the two are within twofold. A capture is inverted if it releases more than the final charge's relaxation energy. Light's energies are vertical ones, between the level and that band's edge. They're given where they lie in the gap and both charges keep the carrier on the defect, and don't show that it glows. A width is at half height, for a Gaussian. It takes one vibration along the line for all those in the cell, and so is narrower than they would give wherever soft and stiff ones both take part. A cross-section is for direct capture by many phonons alone, into one final structure, and is the coefficient over √(3kT/m), with the density-of-states mass. It leaves out capture through excited or hydrogen-like states, other vibrations, Auger capture and light, so a real one can be far larger. The carrier is taken to be in its band, though many oxides trap holes by themselves. A host's atom between the sites, with an empty site beside it, has sometimes just swung aside by about 1 Å, with its bonds whole. A small v is a vacancy.", "notes_with_values_in_HSE06_unless_they_name_another_method": ["Some of these results are doubtful; see the notes after them."], "band_gap_eV": {"HSE06": 5.59, "DD-r²SCAN": 6.65, "HISS": 6.62, "r²SCAN": 4.91}, "level_above_valence_band_eV": {"HSE06": 1.41, "DD-r²SCAN": 2.08, "HISS": 2.04, "r²SCAN": 0.91}, "distance_between_the_minima_u½Å": {"HSE06": 3.23, "DD-r²SCAN": 3.21, "HISS": 3.28, "r²SCAN": 3.09}, "longest_move_of_an_atom_Å": {"HSE06": 0.53, "DD-r²SCAN": 0.52, "HISS": 0.53, "r²SCAN": 0.51}, "part_of_each_relaxation_energy_from_ions_beyond_the_cell_eV": 0.2, "states": [{"charge": 0, "net_spin_μB": 1, "structure_in_HSE06": "One B lies 0.57 Å from a 4-fold site of Al, with 3 N at 1.47 to 1.54 Å. One Mg lies on a 4-fold site of Al, with 4 N at 2.02 to 2.12 Å. Those two atoms are 3.18 Å apart.", "relaxation_is_a_rough_one_from_an_extended_curve_in": "r²SCAN", "relaxation_energy_eV": {"HSE06": 1.21, "DD-r²SCAN": 1.5, "HISS": 1.64, "r²SCAN": 1.54}, "phonon_energy_meV": {"HSE06": 47, "DD-r²SCAN": 49, "HISS": 50, "r²SCAN": 47}, "Huang_Rhys_factor": {"HSE06": 23.0, "DD-r²SCAN": 28.0, "HISS": 31.0, "r²SCAN": 30.0}}, {"charge": -1, "net_spin_μB": 0, "structure_in_HSE06": "One B lies on a 4-fold site of Al, with 4 N at 1.58 to 1.73 Å. One Mg lies on a 4-fold site of Al, with 4 N at 2.02 to 2.07 Å. Those two atoms are 2.98 Å apart.", "relaxation_energy_eV": {"HSE06": 1.15, "DD-r²SCAN": 1.11, "HISS": 1.13, "r²SCAN": 1.05}, "phonon_energy_meV": {"HSE06": 57, "DD-r²SCAN": 54, "HISS": 56, "r²SCAN": 53}, "Huang_Rhys_factor": {"HSE06": 18.0, "DD-r²SCAN": 19.0, "HISS": 18.0, "r²SCAN": 18.0}}], "electron_capture": {"reaction": "B_Al–Mg_Al(0) + e⁻ → B_Al–Mg_Al(-1)", "centre": "neutral", "energy_released_eV": {"HSE06": 4.19, "DD-r²SCAN": 4.57, "HISS": 4.58, "r²SCAN": 3.99}, "barrier_on_the_curves_eV": {"HSE06": "over 2.5", "DD-r²SCAN": "over 2.5", "HISS": "over 2.5", "r²SCAN": "over 2.5"}, "Marcus's_barrier_eV": {"HSE06": 1.92, "DD-r²SCAN": 2.05, "HISS": 1.84, "r²SCAN": 1.4}, "emitted_light_eV": {"HSE06": 3.04, "DD-r²SCAN": 3.46, "HISS": 3.44, "r²SCAN": 2.94}, "its_width_at_0_K_eV": {"HSE06": 0.45, "DD-r²SCAN": 0.45, "HISS": 0.45, "r²SCAN": 0.45}, "absorbed_light_that_frees_the_carrier_eV": {"HSE06": 5.39, "DD-r²SCAN": 6.07, "HISS": 6.21}, "doubts_on_the_cross_section": "In HSE06 the capture releases over three times its relaxation energy, where one vibration gives far too little, and other routes usually take over.", "direct_multiphonon_cross_section_at_300_K_cm²": {"HSE06": "under 1e-24", "DD-r²SCAN": "under 1e-24", "HISS": "under 1e-24", "r²SCAN": "under 1e-24"}, "in_HSE06": {"coupling_eV_per_u½Å": 0.013, "coupling_taken_at": "B_Al–Mg_Al(0)", "Sommerfeld_factor_at_300_K": 1.0}}, "hole_capture": {"reaction": "B_Al–Mg_Al(-1) + h⁺ → B_Al–Mg_Al(0)", "centre": "attractive", "energy_released_eV": {"HSE06": 1.41, "DD-r²SCAN": 2.08, "HISS": 2.04, "r²SCAN": 0.91}, "barrier_rests_on_an_extended_curve_in": "HSE06, DD-r²SCAN, HISS and r²SCAN", "barrier_on_the_curves_eV": {"HSE06": 0.03, "DD-r²SCAN": "0.0 to 0.1, by where the extension begins", "HISS": 0.02, "r²SCAN": "0.0 to 0.1, by where the extension begins"}, "Marcus's_barrier_eV": {"HSE06": 0.01, "DD-r²SCAN": 0.12, "HISS": 0.08, "r²SCAN": 0.03}, "emitted_light_eV": {"HSE06": 0.2, "DD-r²SCAN": 0.58, "HISS": 0.4}, "absorbed_light_that_frees_the_carrier_eV": {"HSE06": 2.56, "DD-r²SCAN": 3.19, "HISS": 3.18, "r²SCAN": 1.97}, "doubts_on_the_cross_section": "A value over 2.7e-14 cm² passes what s-wave scattering allows at 300 K, so it only shows that the capture is very fast.", "direct_multiphonon_cross_section_at_300_K_cm²": {"HSE06": 7.2e-14, "HISS": 8.8e-14}, "its_range_among_the_hybrids_in_decades": 0.1, "in_HSE06": {"coupling_eV_per_u½Å": 0.019, "coupling_taken_at": "B_Al–Mg_Al(0)", "Sommerfeld_factor_at_300_K": 16.0, "coefficient_at_300_K_cm³_per_s": 6.7e-07, "cross_section_cm²": {"150 K": 1.4e-13, "450 K": 4.8e-14}, "its_activation_energy_near_300_K_eV": -0.02}}, "agreement_between_methods": {"the_level_lies": {"in the gap's lower half": "HSE06, DD-r²SCAN, HISS and r²SCAN"}, "the_lower_barrier_on_the_curves_is": {"the hole's": "HSE06 and HISS"}, "the_electron's_capture_is": {"inverted": "HSE06, DD-r²SCAN, HISS and r²SCAN"}, "the_hole's_capture_is": {"inverted": "HSE06, DD-r²SCAN and HISS", "not inverted": "r²SCAN"}, "range_of_λ_among_the_hybrids_as_percent_of_its_mean": 16}, "atoms_in_HSE06": {"orbital_that_takes_the_carrier": "By Löwdin's projections at x = 0.4 and one k-point, which can make like atoms differ, it has 62% on N7 (mostly p) and 8% on N1 (mostly p), and 2% on the half of the atoms that is furthest from the defect.", "bonds_and_near_distances_that_change_most_Å_from_0_to_-1": ["N7–B1 2.769 → 1.729", "N3–B1 1.540 → 1.688", "N2–B1 1.539 → 1.684", "N1–B1 1.467 → 1.576", "N1–Mg1 2.124 → 2.054", "N7–Al1 1.891 → 1.946"], "columns": "atom | place at x = 0, in Å from the defect's middle | move to x = 1, in Å | moments at x = 0 and 1, in μB | Bader charges likewise", "nearest_atoms": ["B1 | -0.99 0.57 -1.11 | 0.43 -0.25 -0.12 | 0.01 0.00 | 2.23 2.16", "Mg1 | 0.99 -0.57 1.11 | 0.02 -0.01 0.03 | 0.00 0.00 | 1.69 1.68", "N1 | -0.72 0.42 0.33 | 0.09 -0.05 0.02 | 0.02 0.00 | -2.39 -2.40", "N2 | -0.60 1.89 -1.80 | 0.08 0.01 -0.03 | 0.01 0.00 | -2.41 -2.39", "N3 | -1.93 -0.43 -1.80 | 0.02 -0.07 -0.03 | 0.01 0.00 | -2.41 -2.39", "N4 | 2.69 0.37 0.58 | 0.01 0.00 0.00 | 0.00 0.00 | -2.46 -2.46", "N5 | 1.03 -2.52 0.58 | 0.00 0.00 0.00 | 0.00 0.00 | -2.46 -2.47", "N6 | 1.01 -0.59 3.18 | 0.02 -0.01 0.03 | 0.00 0.00 | -2.46 -2.46", "N7 | 1.29 -0.75 -1.96 | -0.43 0.25 0.17 | 0.71 0.00 | -1.76 -2.38", "Al1 | 2.68 0.33 -1.26 | -0.13 -0.01 -0.01 | 0.03 0.00 | 2.48 2.48", "N8 | -3.67 0.31 0.62 | 0.02 -0.01 -0.01 | 0.00 0.00 | -2.48 -2.49", "Al2 | 1.07 -0.61 -3.84 | -0.07 0.04 0.13 | 0.03 0.00 | 2.48 2.47"]}, "curves_in_HSE06": {"columns": "x | Q in u½Å | the cell's energy in eV above its own minimum, of B_Al–Mg_Al(0) | of B_Al–Mg_Al(-1). Brackets mark a point that the curve leaves out, as one charge's electrons are changing their state there or before it, and a dash one that wasn't obtained.", "points": ["-0.93 | -3.01 | 2.598 | 4.571", "-0.69 | -2.22 | 1.401 | 3.194", "-0.45 | -1.46 | 0.605 | 2.181", "-0.23 | -0.75 | 0.156 | 1.470", "0.00 | 0.00 | 0.000 | 0.949", "0.20 | 0.65 | 0.107 | 0.646", "0.40 | 1.29 | 0.394 | 0.428", "0.60 | 1.94 | 0.756 | 0.250", "0.80 | 2.58 | (0.982) | 0.090", "1.00 | 3.23 | (1.006) | 0.000", "1.28 | 4.13 | (1.479) | 0.512", "1.42 | 4.59 | (2.591) | 1.689", "1.49 | 4.80 | (3.528) | 2.666"]}, "host_crystal": {"primitive_cell_Å": ["3.1071 0.0000 0.0000", "-1.5536 2.6908 0.0000", "0.0000 0.0000 4.9789"], "supercell_matrix": [[-4, 0, 0], [1, -2, 2], [2, 5, 0]], "nearest_image_Å": 12.4, "means_over_directions_in_r²SCAN": {"optical_permittivity": 4.24, "static_permittivity": 8.23, "mean_longitudinal_optical_phonon_meV": 113}, "masses_of_one_band_and_valley_in_HSE06": {"electron": {"density_of_states": 0.3, "harmonic_mean": 0.3}, "hole": {"density_of_states": 1.6, "harmonic_mean": 0.64}}}, "notes_on_the_results": {"notes_with_values_in_HSE06_unless_they_name_another_method": ["This B_Al–Mg_Al(-1) lies 0.04 eV above the lowest that was found at that charge. The level between the two charges' lowest states is at 1.36 eV from the valence band's edge.", "In HSE06, DD-r²SCAN, HISS and r²SCAN the carrier changes its orbital on the defect between the minima. The curves keep to one orbital, so barriers beyond that change are less sure.", "In DD-r²SCAN the range of the hole's barrier includes an extension from a point at which two orbitals seem to mix, which tends to be too high."]}, "run_times": ["HSE06 relaxation and search for lower electronic states in our DFT code, 3 runs (160 atoms): 18 to 21 s each on one H100.", "HSE06 in our DFT code: both charges' relaxations, the points of both curves, and the searches for lower electronic states (160 atoms): 147 s on one H100.", "HSE06 relaxation of the perfect supercell, and band edges in the primitive cell, in our DFT code (160 atoms): 16 s on one H200.", "HSE06 electron–phonon couplings with the band edges in our DFT code (160 atoms): 83 s on one H100.", "DD-r²SCAN in our DFT code: both charges' relaxations, the points of both curves, and the searches for lower electronic states (160 atoms): 158 s on one H100.", "DD-r²SCAN relaxation of the perfect supercell, and band edges in the primitive cell, in our DFT code (160 atoms): 17 s on one H200.", "HISS in our DFT code: both charges' relaxations, the points of both curves, and the searches for lower electronic states (160 atoms): 189 s on one H100.", "HISS relaxation of the perfect supercell, and band edges in the primitive cell, in our DFT code (160 atoms): 34 s on one H200.", "r²SCAN in our DFT code: both charges' relaxations, the points of both curves, and the searches for lower electronic states (160 atoms): 578 s on 32 vCPUs (AMD EPYC 9755).", "r²SCAN relaxation of the perfect supercell, and band edges in the primitive cell, in our DFT code (160 atoms): 12 s on one H200."]}